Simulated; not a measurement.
{"formula": "KIn5Br6", "space_group": "C2/m", "property": "refractive index and optical absorption", "method": {"name": "r²SCAN+rVV10 by independent particles, moved to HSE06's gap, without excitons, local fields, phonons or spin–orbit coupling", "program": "dft", "known_error": "In our tests on 54 crystals with direct gaps over 1.2 eV, it missed the refractive index measured below the gap by 3% on average, while Abbe numbers were about a quarter too high, and absorption near the edge was often only half the measured."}, "notes": ["The onsets share the error of HSE06's gap. In our tests on 31 oxides and halides of Zn, Cd, Ga, In, Ge, Sn or Sb, HSE06's gap was nearly always narrower than the measured one, by 0.55 eV on average.", "Coordinates of k are in the reciprocal axes of the conventional cell.", "The remaining notes are on the crystal's structure and ground state.", "The gap of a halide in r²SCAN+rVV10 is typically 25 to 35% too narrow, by our tests."], "values": {"refractive_index_at_long_wavelengths": 2.3, "electronic_permittivity": 5.3, "refractive_index_at_589_nm": 2.61, "refractive_index_at_589_nm_by_polarisation": {"at 51° from a": 2.6, "along b": 2.61, "at 31° from c": 2.63}, "birefringence_at_long_wavelengths": 0.01, "birefringence_at_589_nm": 0.028, "abbe_number": null, "onset_of_direct_absorption_at_1_per_μm_eV": 2.19, "onset_above_band_gap_eV": 0.04, "onset_of_direct_absorption_at_10_per_μm_eV": 2.87, "direct_absorption_at_589_nm_per_μm": 0, "efficiency_of_an_ideal_solar_cell_0.5_μm_thick_by_direct_absorption_percent": 18.2}, "structure": {"cell": {"a": 8.04, "b": 13.86, "c": 8.029, "beta": 109.26}, "sites": [["K", "2a", 0, 0, 0], ["In", "2d", 0, 0.5, 0.5], ["In", "4g", 0, 0.3334, 0], ["In", "4h", 0, 0.1667, 0.5], ["Br", "4i", 0.2418, 0, 0.7455], ["Br", "8j", 0.2447, 0.1647, 0.244]], "relaxed_in": "r²SCAN+rVV10", "starting_structure": "a calculated one from the Alexandria database"}, "ground_state": {"method": "r²SCAN+rVV10", "program": "dft", "energy_above_hull_meV_per_atom": 65, "magnetic_order": "none"}, "notes_on_the_results": {"notes": ["Every transition is moved up by 0.42 eV, which makes the least direct gap 2.17 eV, as in HSE06. That is also its band gap, to within 0.02 eV.", "The transition across r²SCAN+rVV10's least direct gap, at the zone-boundary point k = (0.5, 0.5, −0.5), is allowed: its Kane energy 2|p|²/m is 1.40 eV, as a mean over polarisations.", "The polarisations' onsets lie close together: their spread, from where one reaches 1 per μm to where all do, is 0.02 eV.", "Up to 9 eV, the mean ε₂, smoothed by 0.1 eV, has peaks of 4.7 at 3.8 eV, 8.4 at 5.5 eV and 4.8 at 7.9 eV.", "The mean index rises by 0.2214 from 656 to 486 nm, for an Abbe number of 7.3, which doesn't count, since the crystal absorbs at or near those wavelengths.", "Sunlight (AM1.5G) offers 11.4 mA/cm² above the band gap of 2.16 eV, of which a film 500 nm thick on a mirror, with no reflection at its front, absorbs 10.6. With only the radiative loss of a perfect absorber with that gap, a film's efficiency would be 18.2%."]}, "run_times": {"this_property": ["HSE06 single point with band energies (12 atoms, 3×3×3 k-mesh, bands at 4 k-points): 27 s on 16 vCPUs (Intel Xeon).", "r²SCAN+rVV10 single point with independent-particle optics (12 atoms, 36 k-points, 130 bands, k·p interpolation between the k-points): 2.1 min on 4 vCPUs (Intel Xeon).", "r²SCAN+rVV10 single point with independent-particle optics (12 atoms, 36 k-points, 1 k-point for the optics, 25 empty bands): 57 s on 4 vCPUs (Intel Xeon).", "Together these used 20 vCPU-minutes."]}}